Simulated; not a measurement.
{"formula": "AgMg2GaS4", "space_group": "I-42m", "property": "doping limits", "method": {"name": "r²SCAN supercells of the charged native defects, at one k-point, corrected for their size, and set against HSE06's band edges", "program": "VASP 6.6.1, with our DFT code for the band edges and the permittivity, and pydefect 0.10.1 for the correction", "known_error": "Where two crystals' limits differed by 0.75 eV or more, the one with the lower value had reached the higher measured carrier density in 26 of 26 p-type pairs, mostly against three oxides, and 36 of 47 n-type ones, and in wide gaps the limits can be too hopeful by 0.7 eV or more."}, "notes": ["A limit is the Fermi level at which the first of these native defects costs nothing, and says nothing of whether a dopant dissolves or is shallow.", "The remaining notes are on the crystal's structure and ground state.", "r²SCAN puts Cu's and Ag's filled d levels too high, so such a compound's gap is typically 0.6 to 1.1 eV too narrow, and can close."], "structure": {"cell": {"a": 5.737, "c": 10.749}, "sites": [["Ag", "2a", 0, 0, 0], ["Mg", "4d", 0, 0.5, 0.25], ["Ga", "2b", 0, 0, 0.5], ["S", "8i", 0.2285, 0.2285, 0.3763]], "relaxed_in": "r²SCAN", "starting_structure": "a calculated one from the Alexandria database"}, "values": {"host_band_gap_eV": 3.27, "p_type_limit_above_valence_band_eV": 0.81, "n_type_limit_below_conduction_band_eV": 0.85, "growth_for_these_limits": "the best for each doping"}, "ground_state": {"method": "r²SCAN", "program": "our DFT code", "energy_above_hull_meV_per_atom": 12, "magnetic_order": "none"}, "notes_on_the_results": {"notes": ["The limits are from vacancies of Ag, Mg, Ga and S; interstitial Ag, Mg, Ga and S; the antisites S on Ag, S on Mg, S on Ga, Ag on S, Mg on S, Mg on Ag, Ga on S, Ga on Ag, Ga on Mg, Ag on Mg, Ag on Ga and Mg on Ga. Net charges are in brackets, with any spin. With its electrons paired, each is taken at its usual charges, or, if it has none, at growing charges of both signs, up to one that is too great for it, and beyond 4 only as far as its ions' full charges lead. Unpaired electrons are tried where one of those states has a level for them. A listed state needn't be the defect's stable one anywhere in the gap, and at a high charge may include carriers that the host traps beside it. The supercell has 48 atoms, and its images lie 10.5 Å apart. There, at one mean-value k-point, away from Γ, VASP relaxed 88 defect structures with PBEsol, and then, with r²SCAN, each defect's best at each charge that it held. A relaxation stops, often at its first step in the second functional, once it is predicted to gain under 4 meV more in the first or 8 meV in the second, and that gain is counted. One that runs out of steps may have up to 50 meV left. The size correction (after Kumagai and Oba) uses a static permittivity of 7.3.", "Aligned by the mean electrostatic potential, HSE06's valence-band top lies 0.54 eV below r²SCAN's, and its conduction-band bottom 0.13 eV above r²SCAN's, whose gap is 2.60 eV with the supercell's settings. The chemical potentials are bounded by the crystal's competing phases, calculated in our DFT code with r²SCAN at 0 K. Any lower form of its own formula is ignored. These energies put the crystal 12 meV per atom above its competing phases of other formulas, which is within the functional's error, so it is taken as level with them, which narrows the chemical potentials' range or fixes them.", "p-type limit: 0.81 eV, counted from the valence-band top into the gap. With the Fermi level there, Ga on Mg (+) costs nothing. This is with chemical potentials, counted from the elements at 0 K, of −0.17 eV for Ag, −3.32 eV for Mg, −2.29 eV for Ga and −0.04 eV for S, in equilibrium with solid MgS from the Materials Project, solid AgGaS₂ from the Materials Project, solid AgS₂ (structure by analogy) and solid Ag₂S from the Materials Project. The limit depends on how stable solid AgS₂ really is, for which only a predicted structure was used.", "In that growth, with the Fermi level at the valence-band top, the formation energies, in the order in which the donors would pin it, are −0.81 eV for Ga on Mg (+), −0.76 eV for Mg on Ag (+), −0.58 eV for Ga on Ag (2+), −0.11 eV for interstitial Ag (+), 0.21 eV for interstitial Mg (2+), 0.78 eV for interstitial Ga (3+), 0.85 eV for the S vacancy (2+), 1.73 eV for Ag on S (3+), 1.99 eV for S on Ga (3+), 1.35 eV for S on Mg (2+), 1.55 eV for S on Ag (2+, spin 1/2), 1.62 eV for S on Ga (2+, spin 1/2), 1.77 eV for interstitial Ga (2+, spin 1/2), 3.01 eV for Ga on S (3+), 2.09 eV for Ag on S (2+, spin 1/2), 3.14 eV for Mg on S (3+, spin 1/2), 1.10 eV for S on Ag (+), 1.30 eV for Ga on Ag (+, spin 1/2), 1.56 eV for S on Mg (+, spin 1/2), 3.38 eV for Mg on S (2+), 1.69 eV for S on Ga (+), 3.94 eV for Ga on S (2+, spin 1/2), 2.30 eV for Ag on S (+), 2.81 eV for interstitial Ga (+), 2.89 eV for the S vacancy (+, spin 1/2), 3.20 eV for interstitial Mg (+, spin 1/2), 5.19 eV for Ga on S (+) and 5.50 eV for Mg on S (+, spin 1/2). Where a defect costs more at a greater charge, by these energies it never takes that charge with the Fermi level in the gap. For Mg on S (4+) there is only a rough estimate from PBEsol, by which it would pin the Fermi level later. Ga on Mg (+) has 4 S at 2.33 Å, where Mg had 4 S at 2.45 Å.", "n-type limit: 0.85 eV, counted from the conduction-band bottom into the gap. With the Fermi level there, the Ag vacancy (−) costs nothing. This is with chemical potentials, counted from the elements at 0 K, of 0.00 eV for Ag, −2.51 eV for Mg, −0.85 eV for Ga and −0.84 eV for S, in equilibrium with elemental Ag, solid MgS from the Materials Project, solid AgGaS₂ from the Materials Project and solid MgGa₂S₄ from the Materials Project.", "In that growth, with the Fermi level at the conduction-band bottom, the formation energies, in the order in which the acceptors would pin it, are −0.85 eV for the Ag vacancy (−), −0.79 eV for Ag on Mg (−), −0.61 eV for Mg on Ga (−), −0.84 eV for the Mg vacancy (2−), −0.18 eV for Ag on Ga (2−), 0.81 eV for the Ga vacancy (3−), 1.30 eV for S on Mg (2−), 1.59 eV for the Ga vacancy (2−, spin 1/2), 1.61 eV for interstitial S (2−), 0.93 eV for the Mg vacancy (−, spin 1/2), 1.01 eV for Ag on Ga (−, spin 1/2), 1.20 eV for Ga on Mg (−), 2.72 eV for the S vacancy (2−), 5.05 eV for Ga on S (3−), 5.07 eV for Ag on S (3−), 4.02 eV for Ga on S (2−, spin 1/2), 4.16 eV for Ag on S (2−, spin 1/2), 2.27 eV for the S vacancy (−, spin 1/2), 2.28 eV for S on Mg (−, spin 1/2), 2.45 eV for interstitial S (−, spin 1/2), 6.28 eV for Mg on S (2−), 3.26 eV for Ag on S (−) and 4.11 eV for Ga on S (−). Where a defect costs more at a greater charge, by these energies it never takes that charge with the Fermi level in the gap. For S on Mg (4−) and Mg on S (4−) there is only a rough estimate from PBEsol, by which each would pin the Fermi level later. Around the Ag vacancy (−), its 4 nearest S (at first 2.57 Å away) move about 0.05 Å inwards.", "HSE06 often falls short in a gap this wide. DD-RSH-CAM, a hybrid whose exact exchange follows the crystal's screening in r²SCAN, puts the band edges 4.1 eV apart, by our DFT code and without spin–orbit coupling. With its edges in place of HSE06's, the same defects would give a p-type limit of 1.37 eV and an n-type limit of 1.13 eV. In our tests on four oxides and nitrides, published n-type limits lay within about 0.2 eV of DD-RSH-CAM's, and three p-type ones between the two hybrids'.", "S on Ag (3+), S on Mg (4+), S on Mg (3+), Ag on S (4+), Ga on S (5+) and Ga on S (4+) are left out, since each doesn't hold that charge here, and takes electrons from the valence band or from distant atoms. Mg on S (−) and Mg on S (3−) are left out, since each doesn't hold that charge here, and gives electrons to the conduction band or to distant atoms. Whether a defect holds a charge was tested only in PBEsol or r²SCAN, so a state that is left out might be held with the Fermi level between r²SCAN's band edge and HSE06's. A hole or an electron in a wide orbital that is made of a band's own states is taken to move with that band's edge from r²SCAN to HSE06. The formation energies above include that change, which is 0.13 eV for interstitial Mg (+, spin 1/2), 0.54 eV for S on Ag (2+, spin 1/2) and 0.13 eV for Ag on S (2−, spin 1/2)."]}, "run_times": {"this_property": ["Our DFT code, r²SCAN single point (8 atoms, 75 k-points): 8 s on 4 vCPUs (Intel Xeon Platinum 8488C).", "Our DFT code, HSE06 single point with band energies (8 atoms, 75 k-points, bands at 1 k-point): 30 s on 16 vCPUs (AMD EPYC).", "Our DFT code, r²SCAN single point with band energies (8 atoms, 5×5×5 k-mesh, bands at 4 k-points): 5 s on 4 vCPUs (Intel Xeon 6975P-C).", "Our DFT code, r²SCAN DFPT Γ-point phonons, permittivity and Born charges with their ground state (8 atoms, 5×5×5 k-mesh, further k-points of its own for the field's response): 43 s on 4 vCPUs (AMD EPYC 9R45).", "pydefect, finite-size charge corrections, 139 runs: 2 to 5 s each on 4 vCPUs, summing to 6.0 min.", "Our DFT code, r²SCAN DFPT permittivity and Born charges with their ground state (8 atoms, 5×5×5 k-mesh, further k-points of its own for the field's response): 34 s on 4 vCPUs (Intel Xeon 6975P-C).", "Our DFT code, RPA@r²SCAN dielectric matrix at one q-point with its ground state (8 atoms, 4 k-points, 738 empty bands, 150 eV screening cutoff): 12 s on 16 vCPUs (Intel Xeon).", "Our DFT code, DD-RSH-CAM single point (8 atoms, 75 k-points): 21 s on 16 vCPUs (AMD EPYC).", "Our DFT code, DD-RSH-CAM's screened stand-in single point with band energies (8 atoms, 75 k-points, bands at 1 k-point): 39 s on 16 vCPUs (AMD EPYC).", "Its runs, timed or not, include those on the perfect crystal, and any on an element, but not those behind its hull of competing phases."]}}